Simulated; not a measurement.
{"formula": "Ba4GaSbO8", "space_group": "Cmmm", "property": "band gap", "method": {"name": "HSE06, without phonons or spin–orbit coupling, but for the values that name the coupling", "program": "dft"}, "notes": ["The change that spin–orbit coupling makes to the gap is from HSE06 made self-consistent with it."], "structure": {"cell": {"a": 5.8, "b": 13.136, "c": 5.794}, "sites": [["Ba", "4i", 0, 0.3535, 0], ["Ba", "4j", 0, 0.1435, 0.5], ["Ga", "2a", 0, 0, 0], ["Sb", "2c", 0.5, 0, 0.5], ["O", "4i", 0, 0.1468, 0], ["O", "4j", 0, 0.347, 0.5], ["O", "8o", 0.2566, 0, 0.2563]], "relaxed_in": "r²SCAN", "starting_structure": "a calculated one, made by putting other elements into a structure from the Materials Project or the Crystallography Open Database and relaxing it with the learned potential PET-OMat"}, "values": {"band_gap_eV": 4.34, "gap_type": "direct", "valence_top_at": "Γ", "conduction_bottom_at": "Γ", "least_direct_gap_eV": 4.34, "band_gap_with_spin_orbit_eV": 4.34, "least_direct_gap_with_spin_orbit_eV": 4.34}, "ground_state": {"method": "r²SCAN", "program": "dft", "energy_above_hull_meV_per_atom": 0, "band_gap_eV": 3.37, "band_gap_with_spin_orbit_eV": 3.37, "magnetic_order": "none"}, "notes_on_the_results": {"on_the_method": {"known_error": "In our tests on crystals other than halides to which it gave 4 to 6 eV, HSE06 missed 14 measured band gaps by 0.4 eV on average, nearly always too narrow, and 28 edges of absorption by as much, either way."}}, "run_times": {"this_property": ["HSE06 single point with band energies (14 atoms, 36 k-points, bands at 5 k-points): 16 s on 16 vCPUs (AMD EPYC).", "HSE06 single point (14 atoms, 3×3×3 k-mesh): 9 s on 16 vCPUs (AMD EPYC).", "HSE06+SOC single point (14 atoms, 3×3×3 k-mesh): 43 s on 16 vCPUs (AMD EPYC).", "Together these used 18 vCPU-minutes."]}}